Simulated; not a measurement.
{"step": "Ru(C6H6)(chd)* + O* → Ru(chd)* + cyclo[CH(O)CHCHCHCHCH]*", "abbreviations": {"chd": "1,3-cyclohexadiene, C6H8", "C6H6": "benzene, C6H6"}, "face": "Ru(10-11)", "about": "Part of a network of reactions for the thermal atomic layer deposition of Ru on itself. The slab was cut from the crystal at rev-vdW-DF2's lattice (a = 2.711, c = 4.276 Å), and is 6.5 Å thick, with its lowest 50% of atoms held. In rev-vdW-DF2 its surface energy is 10% above that of the lowest face that was tried, (0001). In rev-vdW-DF2's tests of this slab with Cl, CO and an adatom, a finer k-mesh than the energies' moved an energy of adsorption by up to 0.02 eV (1.0%), a wider cell (where the site was the same) by 0.008 eV (0.4%), and more held layers by 0.09 eV (4.8%), where the percentages are of those energies' mean size.", "method": "Plane-wave PAW DFT in our DFT code. rev-vdW-DF2 made the structures and vibrations, from starts that learned potentials proposed, and r²SCAN+rVV10, optB88-vdW and RPBE are single points on those structures. optB88-vdW is close kin to rev-vdW-DF2, so their agreement shows little, and RPBE has no dispersion, so it binds large fragments too weakly. A star marks what is adsorbed. Each fragment is alone in its cell on a clean face, where a film that grows is crowded and rough. Energies are electronic, with no zero-point energy unless they say so. The slab is Ru96, with its lowest 48 atoms held, in a cell of 1.59 nm² by 27.5 Å, with a dipole correction. Its k-mesh is 2×2 shifted for structures and 2×2 shifted for energies, which are extrapolated from a Gaussian smearing of 0.2 eV. Each energy had a search for lower electronic states. rev-vdW-DF2's also tested for a magnet, and the other methods have spin only where it found one. Wavenumbers are with the slab held still, so by the reduced mass the stretch of a bond to one of its atoms is too low, by up to about half where that atom is much the lighter. Reactants and products are each at their lowest found, and apart, from runs that aren't among those timed here. For a metal complex that any cycle doses, a whole silane, H2, O2, O3 and N2O, that is only among the forms in which it lands from the gas. Atoms count as bonded within 1.22 times the sum of their covalent radii plus 0.1 Å, and hollows of different stacking aren't told apart.", "search": "The learned potential PET-MAD began 64 scans, and refined the lowest. Another learned potential climbed from 32 copies of the lowest tops. DFT tried 4 of the lowest paths, and a lower one may exist. Moves between sites and conformers are taken to be faster than the step. One calculator jumped between all these structures, which is the likely cause of any warning on its trajectory's energy.", "known_errors": ["Against 15 barriers of small molecules on Ru, Rh, Ir and NiAl, derived from measurements (three are those of functionals that match molecular beams, one of them RPBE), the mean absolute error was 0.41 eV (46% of the mean size) in rev-vdW-DF2, 0.50 (55%) in r²SCAN+rVV10, 0.35 (39%) in optB88-vdW and 0.16 (18%) in RPBE. On average rev-vdW-DF2 put the 7 from the gas 0.56 eV (77%) too low, the 5 splittings on the surface 0.29 eV (31%) too low and the 3 recombinations 0.28 eV (22%) too high. In rev-vdW-DF2, 29 differences between them of over 0.2 eV (0.87 on average) were 58% off, and 86% had the right sign. So rev-vdW-DF2 missed our pass mark (0.2 eV and 25%, with differences under 50% off and 85% right in sign). RPBE met it. Trends between faces are barely tested. No measured case had a halogen, a precursor or a large ligand, or was on Mo or a silicide.", "In all 26 whole reactions that were checked against tabulated enthalpies (of metal halides, carbonyls and RuO₄), all four methods put the way from the gaseous precursor to the film too far uphill, by a mean 1.6 to 1.9 eV a molecule (47% to 57% of the mean size). Their spread doesn't show this error, and how it's shared among the steps is unknown.", "A random 162 steps were searched again on PET-MAD alone, about three times as hard and from another seed. In rev-vdW-DF2 its top was over 0.1 eV lower (about 14% of a typical barrier) in 24, and that much higher in 11. Only 10 of the lower ones were converged saddles that lead to the products, and those were at most 0.5 eV lower.", "As a test of the program alone, VASP made r²SCAN+rVV10 single points on the same structures for 1099 steps of smaller fragments without spin. Its barriers differed from our DFT code's by a mean 0.004 eV (0.6% of their mean size), and by at most 0.03."], "outcome": "On the lowest proposed path DFT couldn't converge this step's saddle, so the barrier is only an estimate, which may be too high or too low. The top is no stationary point: DFT relaxed it with its reacting coordinates held where PET-MAD's path was highest, and with springs on any other bond within the adsorbate that was about to part. Its distances from the slab were held too, as a first relaxation slid away from that point or was otherwise unsound. ", "reaction_energy_eV": {"rev-vdW-DF2": -2.13, "r²SCAN+rVV10": -2.37, "optB88-vdW": -2.09, "RPBE": -0.96, "range": "1.41 eV, 75% of their mean size (0.28 eV without RPBE)", "signs": "agree"}, "in_rev-vdW-DF2": {"apart": {"Ru(C6H6)(chd)*": "C to 1 Ru (×5)", "O*": "O to 3 Ru", "Ru(chd)*": "Ru to 5 Ru; C to 1 Ru (×3)", "cyclo[CH(O)CHCHCHCHCH]*": "O to 2 Ru; C to 1 Ru (×5)"}, "at_the_top": {"bonds_to_the_slab_Å": {"C16–Ru(s)": [2.23, 2.39], "C18–Ru(s)": [2.19], "C20–Ru(s)": [2.32], "C22–Ru(s)": [2.35], "C24–Ru(s)": [2.15], "C26–Ru(s)": [2.23, 2.37], "O28–Ru(s)": [2.0, 2.03, 2.05]}, "own_bonds_Å": {"Ru1–C2": 2.1, "Ru1–C4": 2.07, "C2–C4": 1.44, "Ru1–C6": 2.09, "C4–C6": 1.45, "C6–C8": 1.52, "C8–C11": 1.54, "Ru1–C14": 2.1, "C2–C14": 1.44, "C11–C14": 1.52, "Ru1–C16": 2.45, "C16–H17": 1.16, "Ru1–C18": 2.48, "C16–C18": 1.49, "C18–C20": 1.47, "C20–C22": 1.42, "C22–C24": 1.47, "C16–C26": 1.49, "C24–C26": 1.46}, "bader_charge_e": -1.23, "bader_charges_e": {"Ru1": 0.48, "C2": -0.11, "C4": -0.1, "C6": -0.07, "C8": 0.05, "C11": 0.06, "C14": -0.08, "C16": -0.26, "C18": -0.21, "C20": -0.1, "C22": -0.1, "C24": -0.12, "C26": -0.19, "O28": -0.86}, "work_function_eV": {"clean": 5.2, "with_it": 4.26}, "d_band_centre_of_the_bonded_atoms_when_clean_eV": -1.38, "moment_of_the_cell_μB": 0.25, "largest_move_of_a_slab_atom_Å": 0.13, "wavenumbers_cm-1": "17i 33 41 52 60 74 104 127 140 205 225 270 317 319 338 346 413 428 433 445 449 500 524 535 539 562 571 598 704 750 775 783 789 804 817 832 846 851 856 869 876 890 909 930 983 987 991 999 1037 1044 1069 1078 1111 1112 1157 1176 1219 1228 1256 1289 1303 1305 1318 1360 1366 1391 1396 1413 1429 1444 2327 2651 2909 2921 2947 2968 3008 3009 3011 3062 3063 3077 3077 3085"}}, "notes": ["Ru(C6H6)(chd)* is taken as it lands from the gas, with no full bond from its Ru to the slab. A form with one may be much lower, and may be the one in which it lands on another face.", "Whatever has over nine atoms other than H is in a wider cell than the rest. Each energy is taken against its own cell's clean slab."], "doubts": ["Some of these results are doubtful; see the notes after them."], "notes_on_the_results": {"doubts": ["Ru(chd)* has a ring that lies on the slab, and holds its Ru by only one carbon, so it's well on the way to splitting."]}, "run_times": ["a search for a fragment's poses with the learned potential PET-MAD (123 atoms): 1,108 s on 16 vCPUs (AMD EPYC).", "a search for a step's saddles with the learned potential PET-MAD (124 atoms): 8,075 s on 16 vCPUs (AMD EPYC).", "rev-vdW-DF2 search for a saddle and its ends in our DFT code, with the learned potential PET-MAD choosing the steps (124 atoms): 39,064 s on 16 vCPUs (Intel Xeon).", "rev-vdW-DF2 relaxation of a slab in our DFT code (96 atoms): 107 s on 16 vCPUs (Intel Xeon).", "rev-vdW-DF2 single point on a slab in our DFT code, with a search for lower electronic states, 3 runs (96 to 124 atoms): 41 to 1,098 s each on 16 vCPUs (AMD EPYC, Intel Xeon).", "r²SCAN+rVV10 single point on a slab in our DFT code, with a search for lower electronic states (96 atoms): 284 s on 16 vCPUs (AMD EPYC).", "optB88-vdW single point on a slab in our DFT code, with a search for lower electronic states, 2 runs (96 to 124 atoms): 58 to 725 s each on 16 vCPUs (AMD EPYC, Intel Xeon).", "RPBE single point on a slab in our DFT code, with a search for lower electronic states, 2 runs (96 to 124 atoms): 48 to 337 s each on 16 vCPUs (AMD EPYC).", "searches for saddles and their ends with a learned potential, and not DFT (124 atoms): 44 s on one shared H100.", "rev-vdW-DF2 relaxation of a held top in our DFT code, with the learned potential PET-MAD choosing the steps (124 atoms): 699 s on 16 vCPUs (Intel Xeon).", "a single point in our DFT code, with no result as it passed its time limit: 10,804 s on 16 vCPUs (Intel Xeon).", "r²SCAN+rVV10 single point on a slab in our DFT code, with a search for lower electronic states (124 atoms): 5,638 s on 32 vCPUs (Intel Xeon).", "rev-vdW-DF2 force constants of an adsorbate by finite differences in our DFT code, 5 runs (124 atoms): 2,963 to 9,162 s each on 16 vCPUs (AMD EPYC, Intel Xeon)."]}